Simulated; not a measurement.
{"formula": "TlBa2Cu2CmO7", "space_group": "Pmm2", "property": "magnetic ordering temperature, exchange couplings and magnons", "method": {"name": "r²SCAN linear response, with a classical Monte Carlo", "program": "The DFT code and UppASD 6.0.2", "known_error": "On insulators it came within a fifth of the measured ordering temperature for 10 of 16 in our first test, but within a quarter for only 3 of 11 in a second, where it gave 0.5 to 5 times the measured one."}, "notes": ["The spins are turned slightly, with all the electrons free to relax, and the energy is mapped on E = −Σ J e·e over pairs of unit vectors, so a positive J favours parallel spins.", "The response is on a k-mesh of 72 points, with 272 empty bands and a smearing of 0.05 eV.", "The response leaves out the U with which the crystal was relaxed.", "The Curie–Weiss temperature is much rougher than an ordering temperature, and can have the wrong sign where couplings compete.", "On Cu, r²SCAN's magnons are probably too high, as Sr₂CuO₂Cl₂'s are by over half.", "The remaining notes are on the crystal's structure and ground state.", "Nearly all the compounds of Cm from which the hull is built are copies of like elements' compounds, so a missing competing phase is likelier than usual.", "The ground state's band edges weren't searched for again with spin–orbit coupling, so its gap with that may be too wide. The ground state's two gaps alone don't show whether spin–orbit coupling has inverted the bands.", "In our tests on ten oxides and oxychlorides of divalent Cu, the gap in r²SCAN with a U missed measured ones by 0.4 eV on average, and was from 1.0 too narrow to 0.4 too wide.", "With spin–orbit coupling a gap in r²SCAN+U is usually too narrow, unless the bands are inverted, so it needn't be nearer the real one than the gap without.", "r²SCAN+U can choose the wrong magnetic order, or give one to a crystal that really has none.", "Where Cu is beyond divalent, the gap and the moments can be false: r²SCAN with a U gave both to LaCuO₃, whose films are paramagnetic metals (Wang et al., arXiv:2504.07369, 2025)."], "caution": "Some of these results are doubtful; see the notes after them.", "structure": {"cell": {"a": 3.89, "b": 12.58, "c": 3.915}, "sites": [["Tl", "1a", 0, 0, 0], ["Ba", "2h", 0.5, 0.2061, 0.44], ["Cu", "2g", 0, 0.365, 0.9399], ["Cm", "1d", 0.5, 0.5, 0.4404], ["O", "1c", 0.5, 0, 0.3278], ["O", "2g", 0, 0.1658, 0.923], ["O", "2g", 0, 0.3799, 0.4399], ["O", "2h", 0.5, 0.3806, 0.9413]], "relaxed_in": "r²SCAN+U (U = 3 eV on Cu)", "starting_structure": "a guess, made by putting other elements into another crystal's structure, with its cell estimated from like compounds, by learned potentials and a fit to DFT's volumes"}, "values": {"neel_temperature_K": null}, "ground_state": {"method": "r²SCAN+U", "program": "dft", "energy_above_hull_meV_per_atom": 0, "magnetic_order": "antiferromagnetic"}, "notes_on_the_results": {"notes": ["Because of the f moments of Cm, none of the figures below is given as a value.", "In this calculation it is an insulator, with a gap of 0.20 eV. That is judged on a k-mesh, between whose points so narrow a gap may close. Its spins are Cu 0.61 and Cm 6.94 μB, with what they induce around them. Spin–orbit coupling is left out, and the functional describes the f moments of Cm badly, so what follows may be far from the truth.", "The chief couplings in meV, each with the first atom's number of such neighbours and how their spins lie: Cu–Cm −3.0 (4 at 3.24 Å, half opposed); Cu–Cu −1.1 (1 at 3.40 Å, opposed), −17.4 (2 at 3.89 Å, opposed), −19.0 (2 at 3.92 Å, opposed), +5.9 (4 at 5.52 Å, parallel), −6.5 (2 at 7.78 Å, parallel), −6.2 (2 at 7.83 Å, parallel), −0.07 (1 at 9.18 Å, opposed); Cm–Cm −2.0 (2 at 3.89 Å, opposed), −1.9 (2 at 3.92 Å, opposed). They are chosen by strength, number and nearness, and the strongest left out is Cu–Cu +2.5 (4 at 11.04 Å, parallel).", "All of one atom's couplings add up to: Cu +86.9, Cm +7.79 meV. In such a sum each counts as positive where it favours this order. The model fades them out between 7 and 14 Å, and each sum is of the faded ones, though the chief couplings are given whole. In the model, parallel spins lie 64 meV per spin above this order, with the structure held.", "This order isn't quite stable in the model, but cooling it in UppASD finds nothing that is lower by a thousandth of its energy.", "In a classical Monte Carlo (UppASD) it orders at 64 K, against 336 K in mean field. In one direction its order has next to no stiffness, since its layers or chains are hardly coupled or since couplings cancel, and a lone layer or chain of such spins never quite orders. So the Monte Carlo's figure is only an estimate: the temperature at which the order spreads across the finite sample that was simulated, or across one of its layers. Whether and where the real crystal orders would depend on its anisotropy and on quantum fluctuations, which are left out. Couplings that oppose this order cancel 31% of those that favour it. The Monte Carlo's figure is sensitive to errors in that share. The Curie–Weiss temperature is −48 K for these classical spins.", "Magnons, by UppASD's linear spin-wave theory without anisotropy: their band is 428 meV wide, and a softer mode lies below the long waves, so no speed is given for them. The highest magnons lie above this calculation's gap of about 0.20 eV, though the theory assumes that they lie far below the electrons' own excitations. So their bandwidth may be far too high.", "With the same couplings, quantum spins that all had one S would have mean-field and Curie–Weiss temperatures (S + 1)/S times as large as these classical ones. But the model's moments differ in size, and if the real spins do too, no such factor holds."]}, "run_times": {"this_property": ["r²SCAN single point (26 atoms, 48 k-points, spin-polarised, light settings): 2.4 min on 16 vCPUs (Intel Xeon).", "r²SCAN single point with exchange couplings (26 atoms, 72 k-points, spin-polarised): 42 min on 32 vCPUs (Intel Xeon).", "UppASD, classical Heisenberg Monte Carlo temperature scan with the model's ground state and spin waves (6 spins and 518 couplings per cell, supercells of some thousands of spins): 79 s on 16 vCPUs (AMD EPYC).", "Together these used 23 vCPU-hours."]}}